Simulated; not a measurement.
{"formula": "CsLiMnCl6", "space_group": "P312", "property": "magnetic ground state among collinear orders", "method": {"name": "r²SCAN+U+rVV10 (U = 1.7 eV on Mn)", "program": "dft", "known_error": "On oxides and halides with a U in our tests, it told rightly whether a magnet has a net moment or is an antiferromagnet in 158 of 184, missed measured ordered moments by 0.3 μB on average, and gave an order to 10 of 11 that really have none. Its competing phases and elements may have used any of our builds. Put on one zero, their energies agreed within 0.13 meV per atom in nine of ten, but about one magnetic run in fifty ended in another state."}, "notes": ["The moments are spins alone, and a site's is that within a sphere whose radius is about 0.4 of its atom's shortest bond.", "In our tests on five chlorides and bromides, the gap in r²SCAN with a U was up to 1.5 eV too narrow."], "caution": "Some of these results are doubtful; see the notes after them.", "structure": {"cell": {"a": 6.247, "c": 7.719}, "sites": [["Cs", "1a", 0, 0, 0], ["Li", "1d", "1/3", "2/3", 0.5], ["Mn", "1f", "2/3", "1/3", 0.5], ["Cl", "6l", 0.3772, 0.0259, 0.6723]], "relaxed_in": "r²SCAN+U+rVV10 (U = 1.7 eV on Mn)", "starting_structure": "a calculated one from the Alexandria database"}, "values": {"magnetic_order": "ferromagnetic", "kind_of_order_is_decided_in_this_method": false, "net_moment_μB_per_formula_unit": 3.0, "magnetisation_T": 0.13, "site_moments_μB": {"Mn": 3.16, "Cl": -0.05}, "list_of_orders": [{"order": "parallel spins", "energy_meV_per_magnetic_atom": 0}, {"order": "spins opposed in none of the Mn–Mn pairs at 6.25 Å and all at 7.72 Å", "energy_meV_per_magnetic_atom": 0.1}, {"order": "spins opposed in 1/3 of the Mn–Mn pairs at 6.25 Å and none at 7.72 Å", "energy_meV_per_magnetic_atom": 1.2}, {"order": "spins opposed in 2/3 of the Mn–Mn pairs at 6.25 Å and all at 7.72 Å", "energy_meV_per_magnetic_atom": 2.5}]}, "ground_state": {"method": "r²SCAN+U+rVV10", "program": "dft", "energy_above_hull_meV_per_atom": 72}, "notes_on_the_results": {"notes": ["By their coarse meshes of k-points, the list's energies can be several meV off.", "The magnetic order is undecided, since the lowest states are too close to rank with confidence. One of them has opposed spins and no net moment, and the values are for another.", "This is the lowest state found from five collinear starts. The list's distances and energies, per Mn, are from rougher runs with fewer k-points, on the structure relaxed from parallel spins. With the full k-points, and relaxed only where that promised a gain, the best other state lies 0.1 meV per Mn higher. The list leaves out further states, from +2.5 up."]}}